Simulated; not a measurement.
{"material": "amorphous Hf₀.₅Mg₀.₅O₀.₉₁N₀.₃₉ on 4H-SiC", "family": "amorphous insulators on GaN and silicon carbide", "design": {"channel": "4H-SiC", "host": "Hf", "guest": "Mg", "share": 0.5, "nitrogen": 0.3}, "what": "one periodic stack of amorphous Hf₀.₅Mg₀.₅O₀.₉₁N₀.₃₉ and 4H-SiC(0001), with two interfaces", "formula": "Hf24Mg24C120H24N22O51Si120", "method": "Quenched from the melt with the learned potential PET-MAD, and partly relaxed in r²SCAN with the channel's inner planes held. The barriers use this stack's line-up, HSE06 edges for the channel, and dielectric-dependent PBE0 edges for the vibrating glass. The channel is two mirrored halves, whose backs are capped with hydrogen and face each other across a gap.", "check_against_measurements": {"summary": "Barriers for holes were compared with 18 photoemission values from three groups, mostly of simple oxides on GaN. A change of insulator within one group's values was 0.63 eV off, against 1.03 eV for predicting no change, but among the metal oxides alone it was hardly better than predicting no change. Barriers for electrons failed the same check (1.6 eV off, no better than no change), and oxynitrides, the interface's own dipole and the other properties are unchecked.", "properties": {"barrier for holes": {"bar": "missed, with an error in a change of 0.63 eV, where 0.5 was allowed and predicting no change gives 1.03", "least_change_taken_as_resolved": "0.65 eV"}}, "failed": {"barrier for electrons": "an error in a change of 1.63 eV, against a bar of 0.50 and 1.60 for predicting no change"}}, "known_limit": "Against 12 measured cases on GaN and SiC, ten of this method's conduction edges were within about 0.8 eV, as often high as low. MgO's was about 3 eV too low, and that of an oxide of Al and Ti 1.5 eV too high. So a change in the barrier for electrons between insulators was no better than predicting none.", "caveats": ["By our own rule, a cell is partly crystallised if its cations' strongest Bragg peak is over half a perfect crystal's. Glassy ones have 0.15 to 0.4 of it, and some lie between.", "The hybrid's gaps of these glasses can miss those of real films by about 2 eV either way. Silica's is 9.9 eV against a measured 8.9 (Afanas'ev and Stesmans, 2000), and MgO's barriers on GaN are 2.3 eV for holes and 0.1 for electrons, against a measured 1.2 and 2.8 (Supardan and colleagues, 2019)."], "why_null": "On GaN, this method put the conduction edge about 3 eV too low for MgO, and 1.5 eV too high for an oxide of Al and Ti, so it gives no barrier for electrons for insulators like those.", "against_photoemission": "This very pair wasn't compared. In the check's Al₂Hf₂O₇ on 4H-SiC, the insulator's conduction edge over the channel's valence edge is 0.24 eV below one group's measured value, and the barrier for holes is 1.01 eV above one group's measured value. In the check's HfO₂ on 4H-SiC, the insulator's conduction edge over the channel's valence edge is 0.23 eV above one group's measured value, and the barrier for holes is 0.57 eV above one group's measured value. Nitrogen moves the valence edge, and this design may miss by another amount.", "quench_ps": 13.8, "partly_crystallised": false, "strongest_bragg_peak_of_the_cations": 0.461, "barriers_ev": {"electrons": null, "holes": 1.192}, "r2scan_gap_at_one_k_point_ev": 2.477, "largest_force_left_ev_angstrom": 0.153, "structure_from_learned_potential": {"lattice_angstrom": [[9.228, 5.328, 0.0], [-9.228, 5.328, 0.0], [0.0, 0.0, 43.672]], "sites_fractional": [["Si", 0.0051, 0.5048, 0.628], ["Si", 0.1698, 0.8379, 0.6276], ["Si", 0.0043, 0.004, 0.6274], ["Si", 0.1712, 0.3371, 0.6276], ["Si", 0.3368, 0.6699, 0.6277], ["Si", 0.3398, 0.1723, 0.6279], ["Si", 0.5048, 0.5026, 0.6283], ["Si", 0.6708, 0.8365, 0.6275], ["Si", 0.5039, 0.0031, 0.6274], ["Si", 0.67, 0.3367, 0.6282], ["Si", 0.8373, 0.6698, 0.6276], ["Si", 0.8354, 0.1696, 0.6282], ["C", 0.1705, 0.6701, 0.6128], ["C", 0.3378, 0.0046, 0.6137], ["C", 0.1706, 0.17, 0.6137], ["C", 0.3372, 0.5023, 0.6137], ["C", 0.5039, 0.8361, 0.6133], ["C", 0.504, 0.3372, 0.6131], ["C", 0.6698, 0.6695, 0.6136], ["C", 0.8368, 0.0031, 0.6137], ["C", 0.6698, 0.1695, 0.6131], ["C", 0.8372, 0.5033, 0.6135], ["C", 0.002, 0.8371, 0.6131], ["C", 0.0036, 0.3358, 0.6137], ["Si", 0.1671, 0.6671, 0.5699], ["Si", 0.3343, 0.001, 0.5701], ["Si", 0.1673, 0.1672, 0.57], ["Si", 0.3337, 0.5002, 0.5701], ["Si", 0.5005, 0.8338, 0.5699], ["Si", 0.5007, 0.3339, 0.57], ["Si", 0.667, 0.6669, 0.57], ["Si", 0.8337, 0.0005, 0.57], ["Si", 0.6672, 0.1672, 0.57], ["Si", 0.8341, 0.5006, 0.5702], ["Si", 0.0001, 0.8338, 0.5699], ["Si", 0.0005, 0.3338, 0.5702], ["C", 0.1667, 0.5, 0.5556], ["C", 0.3333, 0.8333, 0.5556], ["C", 0.1667, 1.0, 0.5556], ["C", 0.3333, 0.3333, 0.5556], ["C", 0.5, 0.6667, 0.5556], ["C", 0.5, 0.1667, 0.5556], ["C", 0.6667, 0.5, 0.5556], ["C", 0.8333, 0.8333, 0.5556], ["C", 0.6667, 1.0, 0.5556], ["C", 0.8333, 0.3333, 0.5556], ["C", 0.0, 0.6667, 0.5556], ["C", 0.0, 0.1667, 0.5556], ["Si", 0.1667, 0.5, 0.5122], ["Si", 0.3333, 0.8333, 0.5122], ["Si", 0.1667, 1.0, 0.5122], ["Si", 0.3333, 0.3333, 0.5122], ["Si", 0.5, 0.6667, 0.5122], ["Si", 0.5, 0.1667, 0.5122], ["Si", 0.6667, 0.5, 0.5122], ["Si", 0.8333, 0.8333, 0.5122], ["Si", 0.6667, 1.0, 0.5122], ["Si", 0.8333, 0.3333, 0.5122], ["Si", 0.0, 0.6667, 0.5122], ["Si", 0.0, 0.1667, 0.5122], ["C", 0.1667, 0.6667, 0.4977], ["C", 0.3333, 0.0, 0.4977], ["C", 0.1667, 0.1667, 0.4977], ["C", 0.3333, 0.5, 0.4977], ["C", 0.5, 0.8333, 0.4977], ["C", 0.5, 0.3333, 0.4977], ["C", 0.6667, 0.6667, 0.4977], ["C", 0.8333, 0.0, 0.4977], ["C", 0.6667, 0.1667, 0.4977], ["C", 0.8333, 0.5, 0.4977], ["C", 0.0, 0.8333, 0.4977], ["C", 0.0, 0.3333, 0.4977], ["Si", 0.1667, 0.6667, 0.4545], ["Si", 0.3333, 0.0, 0.4545], ["Si", 0.1667, 0.1667, 0.4545], ["Si", 0.3333, 0.5, 0.4545], ["Si", 0.5, 0.8333, 0.4545], ["Si", 0.5, 0.3333, 0.4545], ["Si", 0.6667, 0.6667, 0.4545], ["Si", 0.8333, 0.0, 0.4545], ["Si", 0.6667, 0.1667, 0.4545], ["Si", 0.8333, 0.5, 0.4545], ["Si", 0.0, 0.8333, 0.4545], ["Si", 0.0, 0.3333, 0.4545], ["C", 1.0, 0.5, 0.4402], ["C", 0.1667, 0.8333, 0.4402], ["C", 0.0, 0.0, 0.4402], ["C", 0.1667, 0.3333, 0.4402], ["C", 0.3333, 0.6667, 0.4402], ["C", 0.3333, 0.1667, 0.4402], ["C", 0.5, 0.5, 0.4402], ["C", 0.6667, 0.8333, 0.4402], ["C", 0.5, 1.0, 0.4402], ["C", 0.6667, 0.3333, 0.4402], ["C", 0.8333, 0.6667, 0.4402], ["C", 0.8333, 0.1667, 0.4402], ["Si", 1.0, 0.5, 0.3969], ["Si", 0.1667, 0.8333, 0.3969], ["Si", 0.0, 0.0, 0.3969], ["Si", 0.1667, 0.3333, 0.3969], ["Si", 0.3333, 0.6667, 0.3969], ["Si", 0.3333, 0.1667, 0.3969], ["Si", 0.5, 0.5, 0.3969], ["Si", 0.6667, 0.8333, 0.3969], ["Si", 0.5, 1.0, 0.3969], ["Si", 0.6667, 0.3333, 0.3969], ["Si", 0.8333, 0.6667, 0.3969], ["Si", 0.8333, 0.1667, 0.3969], ["C", 0.1667, 0.6667, 0.3824], ["C", 0.3333, 0.0, 0.3824], ["C", 0.1667, 0.1667, 0.3824], ["C", 0.3333, 0.5, 0.3824], ["C", 0.5, 0.8333, 0.3824], ["C", 0.5, 0.3333, 0.3824], ["C", 0.6667, 0.6667, 0.3824], ["C", 0.8333, 0.0, 0.3824], ["C", 0.6667, 0.1667, 0.3824], ["C", 0.8333, 0.5, 0.3824], ["C", 0.0, 0.8333, 0.3824], ["C", 0.0, 0.3333, 0.3824], ["H", 0.1667, 0.6667, 0.3579], ["H", 0.3333, 0.0, 0.3579], ["H", 0.1667, 0.1667, 0.3579], ["H", 0.3333, 0.5, 0.3579], ["H", 0.5, 0.8333, 0.3579], ["H", 0.5, 0.3333, 0.3579], ["H", 0.6667, 0.6667, 0.3579], ["H", 0.8333, 0.0, 0.3579], ["H", 0.6667, 0.1667, 0.3579], ["H", 0.8333, 0.5, 0.3579], ["H", 0.0, 0.8333, 0.3579], ["H", 0.0, 0.3333, 0.3579], ["Si", 0.9989, 0.5027, 0.0003], ["Si", 0.1673, 0.8324, 0.0014], ["Si", 0.9978, 0.9989, 0.9989], ["Si", 0.1645, 0.3344, 0.9989], ["Si", 0.3313, 0.6667, 0.9999], ["Si", 0.3336, 0.1679, 0.001], ["Si", 0.4963, 0.5, 0.9982], ["Si", 0.664, 0.8337, 0.9987], ["Si", 0.4984, 0.0034, 0.9996], ["Si", 0.666, 0.3346, 0.0033], ["Si", 0.8289, 0.6654, 0.9986], ["Si", 0.8284, 0.1692, 0.9994], ["C", 0.1664, 0.6665, 0.0147], ["C", 0.3319, 0.0, 0.015], ["C", 0.1636, 0.1668, 0.0134], ["C", 0.3305, 0.5003, 0.0138], ["C", 0.4982, 0.8342, 0.0134], ["C", 0.4984, 0.3352, 0.0149], ["C", 0.6645, 0.6678, 0.0135], ["C", 0.8318, 0.0012, 0.0125], ["C", 0.6642, 0.1662, 0.0155], ["C", 0.8338, 0.5034, 0.0148], ["C", 0.998, 0.8326, 0.0134], ["C", 0.9978, 0.3341, 0.0136], ["Si", 0.1669, 0.6665, 0.058], ["Si", 0.3334, 0.0001, 0.058], ["Si", 0.1658, 0.1667, 0.0573], ["Si", 0.3329, 0.5001, 0.0573], ["Si", 0.4998, 0.8331, 0.0573], ["Si", 0.4995, 0.3339, 0.0579], ["Si", 0.6662, 0.6669, 0.0571], ["Si", 0.8331, 0.0001, 0.057], ["Si", 0.6662, 0.1662, 0.0582], ["Si", 0.8338, 0.5012, 0.0579], ["Si", 0.9993, 0.8332, 0.0574], ["Si", 0.9997, 0.3334, 0.0574], ["C", 0.1667, 0.5, 0.0719], ["C", 0.3333, 0.8333, 0.0719], ["C", 0.1667, 1.0, 0.0719], ["C", 0.3333, 0.3333, 0.0719], ["C", 0.5, 0.6667, 0.0719], ["C", 0.5, 0.1667, 0.0719], ["C", 0.6667, 0.5, 0.0719], ["C", 0.8333, 0.8333, 0.0719], ["C", 0.6667, 1.0, 0.0719], ["C", 0.8333, 0.3333, 0.0719], ["C", 0.0, 0.6667, 0.0719], ["C", 0.0, 0.1667, 0.0719], ["Si", 0.1667, 0.5, 0.1153], ["Si", 0.3333, 0.8333, 0.1153], ["Si", 0.1667, 1.0, 0.1153], ["Si", 0.3333, 0.3333, 0.1153], ["Si", 0.5, 0.6667, 0.1153], ["Si", 0.5, 0.1667, 0.1153], ["Si", 0.6667, 0.5, 0.1153], ["Si", 0.8333, 0.8333, 0.1153], ["Si", 0.6667, 1.0, 0.1153], ["Si", 0.8333, 0.3333, 0.1153], ["Si", 0.0, 0.6667, 0.1153], ["Si", 0.0, 0.1667, 0.1153], ["C", 0.1667, 0.6667, 0.1297], ["C", 0.3333, 0.0, 0.1297], ["C", 0.1667, 0.1667, 0.1297], ["C", 0.3333, 0.5, 0.1297], ["C", 0.5, 0.8333, 0.1297], ["C", 0.5, 0.3333, 0.1297], ["C", 0.6667, 0.6667, 0.1297], ["C", 0.8333, 0.0, 0.1297], ["C", 0.6667, 0.1667, 0.1297], ["C", 0.8333, 0.5, 0.1297], ["C", 0.0, 0.8333, 0.1297], ["C", 0.0, 0.3333, 0.1297], ["Si", 0.1667, 0.6667, 0.173], ["Si", 0.3333, 0.0, 0.173], ["Si", 0.1667, 0.1667, 0.173], ["Si", 0.3333, 0.5, 0.173], ["Si", 0.5, 0.8333, 0.173], ["Si", 0.5, 0.3333, 0.173], ["Si", 0.6667, 0.6667, 0.173], ["Si", 0.8333, 0.0, 0.173], ["Si", 0.6667, 0.1667, 0.173], ["Si", 0.8333, 0.5, 0.173], ["Si", 0.0, 0.8333, 0.173], ["Si", 0.0, 0.3333, 0.173], ["C", 1.0, 0.5, 0.1873], ["C", 0.1667, 0.8333, 0.1873], ["C", 0.0, 0.0, 0.1873], ["C", 0.1667, 0.3333, 0.1873], ["C", 0.3333, 0.6667, 0.1873], ["C", 0.3333, 0.1667, 0.1873], ["C", 0.5, 0.5, 0.1873], ["C", 0.6667, 0.8333, 0.1873], ["C", 0.5, 1.0, 0.1873], ["C", 0.6667, 0.3333, 0.1873], ["C", 0.8333, 0.6667, 0.1873], ["C", 0.8333, 0.1667, 0.1873], ["Si", 1.0, 0.5, 0.2306], ["Si", 0.1667, 0.8333, 0.2306], ["Si", 0.0, 0.0, 0.2306], ["Si", 0.1667, 0.3333, 0.2306], ["Si", 0.3333, 0.6667, 0.2306], ["Si", 0.3333, 0.1667, 0.2306], ["Si", 0.5, 0.5, 0.2306], ["Si", 0.6667, 0.8333, 0.2306], ["Si", 0.5, 1.0, 0.2306], ["Si", 0.6667, 0.3333, 0.2306], ["Si", 0.8333, 0.6667, 0.2306], ["Si", 0.8333, 0.1667, 0.2306], ["C", 0.1667, 0.6667, 0.2451], ["C", 0.3333, 0.0, 0.2451], ["C", 0.1667, 0.1667, 0.2451], ["C", 0.3333, 0.5, 0.2451], ["C", 0.5, 0.8333, 0.2451], ["C", 0.5, 0.3333, 0.2451], ["C", 0.6667, 0.6667, 0.2451], ["C", 0.8333, 0.0, 0.2451], ["C", 0.6667, 0.1667, 0.2451], ["C", 0.8333, 0.5, 0.2451], ["C", 0.0, 0.8333, 0.2451], ["C", 0.0, 0.3333, 0.2451], ["H", 0.1667, 0.6667, 0.2696], ["H", 0.3333, 0.0, 0.2696], ["H", 0.1667, 0.1667, 0.2696], ["H", 0.3333, 0.5, 0.2696], ["H", 0.5, 0.8333, 0.2696], ["H", 0.5, 0.3333, 0.2696], ["H", 0.6667, 0.6667, 0.2696], ["H", 0.8333, 0.0, 0.2696], ["H", 0.6667, 0.1667, 0.2696], ["H", 0.8333, 0.5, 0.2696], ["H", 0.0, 0.8333, 0.2696], ["H", 0.0, 0.3333, 0.2696], ["O", 0.1234, 0.722, 0.8472], ["N", 0.0117, 0.5071, 0.6677], ["Mg", 0.5868, 0.6162, 0.8767], ["O", 0.4374, 0.4152, 0.778], ["N", 0.6672, 0.335, 0.6671], ["Mg", 0.8408, 0.9947, 0.6931], ["Hf", 0.0239, 0.5138, 0.7554], ["O", 0.9565, 0.5526, 0.8958], ["N", 0.0202, 0.1807, 0.7242], ["O", 0.0063, 0.8357, 0.7738], ["Mg", 0.9904, 0.3394, 0.9398], ["N", 0.8355, 0.169, 0.6679], ["O", 0.4234, 0.8903, 0.8391], ["O", 0.3183, 0.3731, 0.8949], ["Hf", 0.841, 0.1597, 0.7531], ["Mg", 0.0082, 0.0002, 0.7519], ["Hf", 0.693, 0.8735, 0.8048], ["Hf", 0.1876, 0.162, 0.6966], ["O", 0.8207, 0.1845, 0.962], ["O", 0.3434, 0.189, 0.6656], ["N", 0.3433, 0.6722, 0.667], ["O", 0.6154, 0.0055, 0.902], ["N", 0.9827, 0.3363, 0.782], ["O", 0.1509, 0.4966, 0.9122], ["O", 0.346, 0.8372, 0.7236], ["N", 0.3473, 0.1119, 0.8422], ["Hf", 0.4977, 0.8494, 0.9349], ["N", 0.1506, 0.6898, 0.7821], ["Mg", 0.6484, 0.4776, 0.9414], ["N", 0.3337, 0.3317, 0.723], ["Mg", 0.3041, 0.4245, 0.8297], ["N", 0.1939, 0.0272, 0.7275], ["Mg", 0.5156, 0.3535, 0.6928], ["O", 0.5295, 0.2055, 0.7271], ["Hf", 0.2017, 0.3511, 0.7571], ["O", 0.0089, 0.0099, 0.6661], ["Mg", 0.9999, 0.8368, 0.6889], ["O", 0.673, 0.3392, 0.9659], ["O", 0.6674, 0.212, 0.8483], ["Mg", 0.491, 0.6207, 0.7633], ["O", 0.874, 0.0161, 0.7801], ["Hf", 0.7906, 0.1362, 0.8748], ["O", 0.4867, 0.6772, 0.9063], ["Mg", 0.7703, 0.3939, 0.8783], ["Hf", 0.3352, 0.4906, 0.9317], ["Hf", 0.3039, 0.7047, 0.8105], ["N", 0.2421, 0.0958, 0.8989], ["Mg", 0.697, 0.3715, 0.7481], ["N", 0.4966, 0.8042, 0.7842], ["O", 0.8364, 0.6726, 0.6657], ["Mg", 0.8175, 0.8189, 0.9375], ["O", 0.834, 0.2815, 0.9077], ["O", 0.9375, 0.3334, 0.8472], ["Mg", 0.443, 0.7683, 0.8707], ["Mg", 0.8372, 0.9001, 0.8647], ["O", 0.2841, 0.5182, 0.7888], ["O", 0.3212, 0.8051, 0.9051], ["O", 0.329, 0.6709, 0.9606], ["Hf", 0.51, 0.8207, 0.6956], ["O", 0.6768, 0.8385, 0.6661], ["O", 0.3269, 0.1552, 0.9639], ["O", 0.5156, 0.0042, 0.6655], ["Mg", 0.8217, 0.6922, 0.7501], ["Hf", 0.4954, 0.0936, 0.8198], ["Mg", 0.9804, 0.1991, 0.8165], ["Hf", 0.6225, 0.4925, 0.8103], ["Mg", 0.3544, 0.5074, 0.693], ["O", 0.7018, 0.522, 0.7208], ["N", 0.4862, 0.4951, 0.9597], ["N", 0.6781, 0.1176, 0.7857], ["O", 0.8096, 0.0363, 0.8366], ["O", 0.9857, 0.877, 0.8415], ["N", 0.5944, 0.3226, 0.9059], ["Mg", 0.1563, 0.0656, 0.823], ["Hf", 0.1807, 0.6914, 0.6883], ["O", 0.1716, 0.8263, 0.9632], ["N", 0.5044, 0.0109, 0.9603], ["O", 0.4924, 0.4497, 0.8466], ["N", 0.5907, 0.3014, 0.7937], ["O", 0.6283, 0.7701, 0.8466], ["Mg", 0.0966, 0.5154, 0.868], ["Hf", 0.8058, 0.3432, 0.8107], ["O", 0.6886, 0.6863, 0.7861], ["O", 0.9197, 0.0699, 0.893], ["O", 0.9966, 0.9844, 0.9599], ["N", 0.67, 0.0095, 0.7228], ["Hf", 0.9442, 0.7054, 0.8708], ["N", 0.8474, 0.3353, 0.7236], ["Mg", 0.6789, 0.6693, 0.6943], ["O", 0.6628, 0.8391, 0.9601], ["Hf", 0.1816, 0.8555, 0.7506], ["O", 0.1755, 0.3377, 0.6667], ["O", 0.363, 0.0118, 0.7772], ["O", 0.7867, 0.733, 0.8941], ["Hf", 0.5192, 0.967, 0.7569], ["O", 0.0765, 0.8153, 0.9084], ["Hf", 0.1238, 0.6654, 0.9285], ["Mg", 0.266, 0.9206, 0.872], ["Mg", 0.1255, 0.1902, 0.8848], ["O", 0.0305, 0.6797, 0.7229], ["O", 0.861, 0.8438, 0.7184], ["Hf", 0.4162, 0.2605, 0.8791], ["O", 0.8497, 0.5169, 0.7767], ["N", 0.5134, 0.6699, 0.7195], ["O", 0.5097, 0.5055, 0.6662], ["O", 0.1608, 0.3414, 0.9608], ["Hf", 0.6486, 0.192, 0.9346], ["Hf", 0.9996, 0.3325, 0.6925], ["Hf", 0.6611, 0.1726, 0.6923], ["O", 0.1655, 0.4906, 0.7252], ["Hf", 0.1767, 0.0008, 0.9384], ["O", 0.0076, 0.5134, 0.9625], ["Hf", 0.3837, 0.2143, 0.7584], ["Mg", 0.9942, 0.7076, 0.8081], ["N", 0.1649, 0.839, 0.666], ["Mg", 0.8354, 0.508, 0.6894], ["O", 0.8175, 0.6595, 0.9608], ["O", 0.1448, 0.2308, 0.8404], ["O", 0.2901, 0.5863, 0.8484], ["O", 0.1819, 0.1704, 0.7799], ["N", 0.8062, 0.5326, 0.8378]]}, "structure_after_r2scan": {"lattice_angstrom": [[9.228, 5.328, 0.0], [-9.228, 5.328, 0.0], [0.0, 0.0, 43.672]], "sites_fractional": [["Si", 0.0011, 0.5022, 0.628], ["Si", 0.167, 0.8365, 0.6276], ["Si", 0.0013, 0.0019, 0.6273], ["Si", 0.1677, 0.3348, 0.6276], ["Si", 0.3334, 0.6675, 0.6274], ["Si", 0.3371, 0.1712, 0.6276], ["Si", 0.5016, 0.5013, 0.6282], ["Si", 0.6696, 0.8348, 0.6269], ["Si", 0.5013, 0.0019, 0.627], ["Si", 0.6668, 0.3347, 0.6282], ["Si", 0.8344, 0.6683, 0.6274], ["Si", 0.8316, 0.1671, 0.6285], ["C", 0.1676, 0.6685, 0.6128], ["C", 0.3353, 0.0034, 0.6136], ["C", 0.1679, 0.1683, 0.6137], ["C", 0.3343, 0.5002, 0.6137], ["C", 0.502, 0.8346, 0.6134], ["C", 0.5014, 0.3362, 0.6131], ["C", 0.6673, 0.6676, 0.6134], ["C", 0.8349, 0.0019, 0.6136], ["C", 0.6673, 0.168, 0.613], ["C", 0.8345, 0.5019, 0.6134], ["C", 0.9996, 0.8356, 0.613], ["C", 0.0006, 0.3339, 0.6138], ["Si", 0.1665, 0.6667, 0.57], ["Si", 0.3339, 0.0008, 0.5701], ["Si", 0.1668, 0.1669, 0.57], ["Si", 0.3332, 0.4997, 0.5701], ["Si", 0.5003, 0.8335, 0.5699], ["Si", 0.5003, 0.3338, 0.57], ["Si", 0.6666, 0.6665, 0.57], ["Si", 0.8335, 0.0004, 0.57], ["Si", 0.6669, 0.167, 0.57], ["Si", 0.8336, 0.5003, 0.5702], ["Si", 0.9997, 0.8335, 0.5699], ["Si", 1.0, 0.3334, 0.5702], ["C", 0.1667, 0.5, 0.5556], ["C", 0.3333, 0.8333, 0.5556], ["C", 0.1667, 1.0, 0.5556], ["C", 0.3333, 0.3333, 0.5556], ["C", 0.5, 0.6667, 0.5556], ["C", 0.5, 0.1667, 0.5556], ["C", 0.6667, 0.5, 0.5556], ["C", 0.8333, 0.8333, 0.5556], ["C", 0.6667, 1.0, 0.5556], ["C", 0.8333, 0.3333, 0.5556], ["C", 0.0, 0.6667, 0.5556], ["C", 0.0, 0.1667, 0.5556], ["Si", 0.1667, 0.5, 0.5122], ["Si", 0.3333, 0.8333, 0.5122], ["Si", 0.1667, 1.0, 0.5122], ["Si", 0.3333, 0.3333, 0.5122], ["Si", 0.5, 0.6667, 0.5122], ["Si", 0.5, 0.1667, 0.5122], ["Si", 0.6667, 0.5, 0.5122], ["Si", 0.8333, 0.8333, 0.5122], ["Si", 0.6667, 1.0, 0.5122], ["Si", 0.8333, 0.3333, 0.5122], ["Si", 0.0, 0.6667, 0.5122], ["Si", 0.0, 0.1667, 0.5122], ["C", 0.1667, 0.6667, 0.4977], ["C", 0.3333, 0.0, 0.4977], ["C", 0.1667, 0.1667, 0.4977], ["C", 0.3333, 0.5, 0.4977], ["C", 0.5, 0.8333, 0.4977], ["C", 0.5, 0.3333, 0.4977], ["C", 0.6667, 0.6667, 0.4977], ["C", 0.8333, 0.0, 0.4977], ["C", 0.6667, 0.1667, 0.4977], ["C", 0.8333, 0.5, 0.4977], ["C", 0.0, 0.8333, 0.4977], ["C", 0.0, 0.3333, 0.4977], ["Si", 0.1667, 0.6667, 0.4545], ["Si", 0.3333, 0.0, 0.4545], ["Si", 0.1667, 0.1667, 0.4545], ["Si", 0.3333, 0.5, 0.4545], ["Si", 0.5, 0.8333, 0.4545], ["Si", 0.5, 0.3333, 0.4545], ["Si", 0.6667, 0.6667, 0.4545], ["Si", 0.8333, 0.0, 0.4545], ["Si", 0.6667, 0.1667, 0.4545], ["Si", 0.8333, 0.5, 0.4545], ["Si", 0.0, 0.8333, 0.4545], ["Si", 0.0, 0.3333, 0.4545], ["C", 1.0, 0.5, 0.4402], ["C", 0.1667, 0.8333, 0.4402], ["C", 0.0, 0.0, 0.4402], ["C", 0.1667, 0.3333, 0.4402], ["C", 0.3333, 0.6667, 0.4402], ["C", 0.3333, 0.1667, 0.4402], ["C", 0.5, 0.5, 0.4402], ["C", 0.6667, 0.8333, 0.4402], ["C", 0.5, 1.0, 0.4402], ["C", 0.6667, 0.3333, 0.4402], ["C", 0.8333, 0.6667, 0.4402], ["C", 0.8333, 0.1667, 0.4402], ["Si", 1.0, 0.5, 0.3969], ["Si", 0.1667, 0.8333, 0.3969], ["Si", 0.0, 0.0, 0.3969], ["Si", 0.1667, 0.3333, 0.3969], ["Si", 0.3333, 0.6667, 0.3969], ["Si", 0.3333, 0.1667, 0.3969], ["Si", 0.5, 0.5, 0.3969], ["Si", 0.6667, 0.8333, 0.3969], ["Si", 0.5, 1.0, 0.3969], ["Si", 0.6667, 0.3333, 0.3969], ["Si", 0.8333, 0.6667, 0.3969], ["Si", 0.8333, 0.1667, 0.3969], ["C", 0.1667, 0.6667, 0.3824], ["C", 0.3333, 0.0, 0.3824], ["C", 0.1667, 0.1667, 0.3824], ["C", 0.3333, 0.5, 0.3824], ["C", 0.5, 0.8333, 0.3824], ["C", 0.5, 0.3333, 0.3824], ["C", 0.6667, 0.6667, 0.3824], ["C", 0.8333, 0.0, 0.3824], ["C", 0.6667, 0.1667, 0.3824], ["C", 0.8333, 0.5, 0.3824], ["C", 0.0, 0.8333, 0.3824], ["C", 0.0, 0.3333, 0.3824], ["H", 0.1667, 0.6667, 0.3579], ["H", 0.3333, 0.0, 0.3579], ["H", 0.1667, 0.1667, 0.3579], ["H", 0.3333, 0.5, 0.3579], ["H", 0.5, 0.8333, 0.3579], ["H", 0.5, 0.3333, 0.3579], ["H", 0.6667, 0.6667, 0.3579], ["H", 0.8333, 0.0, 0.3579], ["H", 0.6667, 0.1667, 0.3579], ["H", 0.8333, 0.5, 0.3579], ["H", 0.0, 0.8333, 0.3579], ["H", 0.0, 0.3333, 0.3579], ["Si", 0.9985, 0.4995, 0.0008], ["Si", 0.168, 0.8295, 0.0018], ["Si", 0.9999, 0.9968, 0.9987], ["Si", 0.1648, 0.3312, 0.9994], ["Si", 0.3309, 0.6631, 0.9998], ["Si", 0.3337, 0.1655, 0.0009], ["Si", 0.4966, 0.497, 0.9982], ["Si", 0.6652, 0.8307, 0.9984], ["Si", 0.4981, 0.9994, 0.9994], ["Si", 0.666, 0.3316, 0.0031], ["Si", 0.8288, 0.6626, 0.9987], ["Si", 0.8289, 0.1663, 1.0], ["C", 0.1665, 0.6637, 0.015], ["C", 0.3325, 0.998, 0.015], ["C", 0.1645, 0.1646, 0.0136], ["C", 0.3307, 0.4977, 0.0139], ["C", 0.4987, 0.831, 0.0132], ["C", 0.4987, 0.3325, 0.0149], ["C", 0.6646, 0.6654, 0.0136], ["C", 0.8328, 0.9986, 0.0125], ["C", 0.6639, 0.1635, 0.0155], ["C", 0.8333, 0.5004, 0.0148], ["C", 0.9986, 0.8301, 0.0134], ["C", 0.9982, 0.3316, 0.0141], ["Si", 0.1669, 0.6659, 0.058], ["Si", 0.3337, 0.9998, 0.0579], ["Si", 0.1658, 0.1662, 0.0573], ["Si", 0.333, 0.4997, 0.0572], ["Si", 0.4998, 0.8326, 0.0571], ["Si", 0.4995, 0.3334, 0.0578], ["Si", 0.666, 0.6664, 0.0569], ["Si", 0.8333, 0.9995, 0.0569], ["Si", 0.6658, 0.1656, 0.0581], ["Si", 0.8335, 0.5006, 0.0579], ["Si", 0.9993, 0.8327, 0.0572], ["Si", 0.9997, 0.333, 0.0574], ["C", 0.1667, 0.5, 0.0719], ["C", 0.3333, 0.8333, 0.0719], ["C", 0.1667, 1.0, 0.0719], ["C", 0.3333, 0.3333, 0.0719], ["C", 0.5, 0.6667, 0.0719], ["C", 0.5, 0.1667, 0.0719], ["C", 0.6667, 0.5, 0.0719], ["C", 0.8333, 0.8333, 0.0719], ["C", 0.6667, 1.0, 0.0719], ["C", 0.8333, 0.3333, 0.0719], ["C", 0.0, 0.6667, 0.0719], ["C", 0.0, 0.1667, 0.0719], ["Si", 0.1667, 0.5, 0.1153], ["Si", 0.3333, 0.8333, 0.1153], ["Si", 0.1667, 1.0, 0.1153], ["Si", 0.3333, 0.3333, 0.1153], ["Si", 0.5, 0.6667, 0.1153], ["Si", 0.5, 0.1667, 0.1153], ["Si", 0.6667, 0.5, 0.1153], ["Si", 0.8333, 0.8333, 0.1153], ["Si", 0.6667, 1.0, 0.1153], ["Si", 0.8333, 0.3333, 0.1153], ["Si", 0.0, 0.6667, 0.1153], ["Si", 0.0, 0.1667, 0.1153], ["C", 0.1667, 0.6667, 0.1297], ["C", 0.3333, 0.0, 0.1297], ["C", 0.1667, 0.1667, 0.1297], ["C", 0.3333, 0.5, 0.1297], ["C", 0.5, 0.8333, 0.1297], ["C", 0.5, 0.3333, 0.1297], ["C", 0.6667, 0.6667, 0.1297], ["C", 0.8333, 0.0, 0.1297], ["C", 0.6667, 0.1667, 0.1297], ["C", 0.8333, 0.5, 0.1297], ["C", 0.0, 0.8333, 0.1297], ["C", 0.0, 0.3333, 0.1297], ["Si", 0.1667, 0.6667, 0.173], ["Si", 0.3333, 0.0, 0.173], ["Si", 0.1667, 0.1667, 0.173], ["Si", 0.3333, 0.5, 0.173], ["Si", 0.5, 0.8333, 0.173], ["Si", 0.5, 0.3333, 0.173], ["Si", 0.6667, 0.6667, 0.173], ["Si", 0.8333, 0.0, 0.173], ["Si", 0.6667, 0.1667, 0.173], ["Si", 0.8333, 0.5, 0.173], ["Si", 0.0, 0.8333, 0.173], ["Si", 0.0, 0.3333, 0.173], ["C", 1.0, 0.5, 0.1873], ["C", 0.1667, 0.8333, 0.1873], ["C", 0.0, 0.0, 0.1873], ["C", 0.1667, 0.3333, 0.1873], ["C", 0.3333, 0.6667, 0.1873], ["C", 0.3333, 0.1667, 0.1873], ["C", 0.5, 0.5, 0.1873], ["C", 0.6667, 0.8333, 0.1873], ["C", 0.5, 1.0, 0.1873], ["C", 0.6667, 0.3333, 0.1873], ["C", 0.8333, 0.6667, 0.1873], ["C", 0.8333, 0.1667, 0.1873], ["Si", 1.0, 0.5, 0.2306], ["Si", 0.1667, 0.8333, 0.2306], ["Si", 0.0, 0.0, 0.2306], ["Si", 0.1667, 0.3333, 0.2306], ["Si", 0.3333, 0.6667, 0.2306], ["Si", 0.3333, 0.1667, 0.2306], ["Si", 0.5, 0.5, 0.2306], ["Si", 0.6667, 0.8333, 0.2306], ["Si", 0.5, 1.0, 0.2306], ["Si", 0.6667, 0.3333, 0.2306], ["Si", 0.8333, 0.6667, 0.2306], ["Si", 0.8333, 0.1667, 0.2306], ["C", 0.1667, 0.6667, 0.2451], ["C", 0.3333, 0.0, 0.2451], ["C", 0.1667, 0.1667, 0.2451], ["C", 0.3333, 0.5, 0.2451], ["C", 0.5, 0.8333, 0.2451], ["C", 0.5, 0.3333, 0.2451], ["C", 0.6667, 0.6667, 0.2451], ["C", 0.8333, 0.0, 0.2451], ["C", 0.6667, 0.1667, 0.2451], ["C", 0.8333, 0.5, 0.2451], ["C", 0.0, 0.8333, 0.2451], ["C", 0.0, 0.3333, 0.2451], ["H", 0.1667, 0.6667, 0.2696], ["H", 0.3333, 0.0, 0.2696], ["H", 0.1667, 0.1667, 0.2696], ["H", 0.3333, 0.5, 0.2696], ["H", 0.5, 0.8333, 0.2696], ["H", 0.5, 0.3333, 0.2696], ["H", 0.6667, 0.6667, 0.2696], ["H", 0.8333, 0.0, 0.2696], ["H", 0.6667, 0.1667, 0.2696], ["H", 0.8333, 0.5, 0.2696], ["H", 0.0, 0.8333, 0.2696], ["H", 0.0, 0.3333, 0.2696], ["O", 0.1236, 0.7111, 0.8487], ["N", 0.0038, 0.5013, 0.6677], ["Mg", 0.5803, 0.6011, 0.8762], ["O", 0.498, 0.4102, 0.7717], ["N", 0.6622, 0.3319, 0.667], ["Mg", 0.8364, 0.9932, 0.6938], ["Hf", 0.0062, 0.5038, 0.7551], ["O", 0.96, 0.5411, 0.8966], ["N", 0.0058, 0.169, 0.7243], ["O", 0.0179, 0.8413, 0.7756], ["Mg", 0.9912, 0.3336, 0.9406], ["N", 0.8272, 0.1631, 0.6682], ["O", 0.4188, 0.8696, 0.837], ["O", 0.3132, 0.3493, 0.8951], ["Hf", 0.8225, 0.1436, 0.7542], ["Mg", 0.0048, 0.9938, 0.7517], ["Hf", 0.6875, 0.8671, 0.8049], ["Hf", 0.1813, 0.1553, 0.6957], ["O", 0.8208, 0.1804, 0.9627], ["O", 0.339, 0.1876, 0.6654], ["N", 0.3346, 0.6653, 0.6666], ["O", 0.6151, 0.9924, 0.9023], ["N", 0.9703, 0.3274, 0.7825], ["O", 0.1521, 0.487, 0.9135], ["O", 0.3344, 0.8245, 0.7218], ["N", 0.3524, 0.1, 0.8395], ["Hf", 0.4969, 0.838, 0.9347], ["N", 0.1524, 0.6781, 0.7815], ["Mg", 0.65, 0.4741, 0.9412], ["N", 0.3199, 0.3273, 0.7234], ["Mg", 0.2964, 0.4002, 0.8323], ["N", 0.1909, 0.0215, 0.7268], ["Mg", 0.5123, 0.3545, 0.6923], ["O", 0.5256, 0.215, 0.725], ["Hf", 0.1765, 0.3333, 0.7555], ["O", 0.0036, 0.0059, 0.6661], ["Mg", 0.9951, 0.8324, 0.6891], ["O", 0.6719, 0.3335, 0.9657], ["O", 0.6737, 0.1952, 0.8498], ["Mg", 0.4946, 0.5938, 0.7617], ["O", 0.8787, 0.0136, 0.781], ["Hf", 0.7957, 0.1218, 0.8766], ["O", 0.4804, 0.6616, 0.9062], ["Mg", 0.7739, 0.3817, 0.8803], ["Hf", 0.3327, 0.475, 0.9312], ["Hf", 0.3007, 0.676, 0.8099], ["N", 0.247, 0.0684, 0.8973], ["Mg", 0.6829, 0.3773, 0.7496], ["N", 0.4839, 0.7602, 0.7841], ["O", 0.8328, 0.6715, 0.6654], ["Mg", 0.8266, 0.8174, 0.9363], ["O", 0.8348, 0.2693, 0.9087], ["O", 0.946, 0.32, 0.8498], ["Mg", 0.4406, 0.7538, 0.87], ["Mg", 0.8295, 0.8791, 0.864], ["O", 0.2862, 0.4793, 0.7899], ["O", 0.3172, 0.7945, 0.9047], ["O", 0.3272, 0.6636, 0.9606], ["Hf", 0.5071, 0.8172, 0.6928], ["O", 0.6763, 0.8352, 0.6656], ["O", 0.3255, 0.1517, 0.9638], ["O", 0.5103, 0.0012, 0.6651], ["Mg", 0.8267, 0.6904, 0.7511], ["Hf", 0.5093, 0.0852, 0.8187], ["Mg", 0.9762, 0.1823, 0.8166], ["Hf", 0.6331, 0.4851, 0.8099], ["Mg", 0.3463, 0.5039, 0.6934], ["O", 0.702, 0.5262, 0.72], ["N", 0.4854, 0.489, 0.9596], ["N", 0.6571, 0.0509, 0.7869], ["O", 0.8106, 0.0224, 0.8381], ["O", 0.9845, 0.8611, 0.8421], ["N", 0.5937, 0.3118, 0.906], ["Mg", 0.1545, 0.0478, 0.8215], ["Hf", 0.174, 0.687, 0.6878], ["O", 0.1779, 0.8223, 0.9638], ["N", 0.5029, 0.0011, 0.96], ["O", 0.4936, 0.4355, 0.8453], ["N", 0.6213, 0.2884, 0.7963], ["O", 0.6215, 0.7569, 0.8468], ["Mg", 0.0997, 0.5052, 0.8699], ["Hf", 0.8201, 0.3497, 0.8156], ["O", 0.6976, 0.6838, 0.7875], ["O", 0.9158, 0.041, 0.8948], ["O", 0.0033, 0.9821, 0.9599], ["N", 0.6573, 0.0022, 0.7222], ["Hf", 0.9476, 0.6969, 0.873], ["N", 0.836, 0.3277, 0.7243], ["Mg", 0.6776, 0.6694, 0.6947], ["O", 0.6646, 0.8329, 0.9598], ["Hf", 0.1815, 0.8486, 0.7508], ["O", 0.1676, 0.3326, 0.6668], ["O", 0.3695, 0.0032, 0.774], ["O", 0.7778, 0.7119, 0.8936], ["Hf", 0.5007, 0.9171, 0.7566], ["O", 0.0548, 0.797, 0.9128], ["Hf", 0.1247, 0.6577, 0.9296], ["Mg", 0.2766, 0.9081, 0.8684], ["Mg", 0.1212, 0.1585, 0.8844], ["O", 0.0256, 0.6768, 0.7229], ["O", 0.86, 0.8418, 0.7192], ["Hf", 0.4177, 0.2434, 0.8782], ["O", 0.8476, 0.5287, 0.7766], ["N", 0.509, 0.673, 0.7194], ["O", 0.5044, 0.5047, 0.6662], ["O", 0.1602, 0.3349, 0.9615], ["Hf", 0.6489, 0.1832, 0.9356], ["Hf", 0.989, 0.3266, 0.6923], ["Hf", 0.6503, 0.1693, 0.6929], ["O", 0.1524, 0.4826, 0.7254], ["Hf", 0.1815, 0.9911, 0.9387], ["O", 0.0067, 0.5072, 0.9631], ["Hf", 0.3724, 0.1976, 0.7557], ["Mg", 0.0004, 0.7074, 0.8094], ["N", 0.1599, 0.8359, 0.666], ["Mg", 0.8288, 0.505, 0.689], ["O", 0.8164, 0.6556, 0.9611], ["O", 0.1383, 0.2055, 0.8408], ["O", 0.2865, 0.5658, 0.8492], ["O", 0.1885, 0.172, 0.7796], ["N", 0.8138, 0.5193, 0.8391]]}, "definitions": "The barrier for holes is the channel's valence edge less the insulator's, and that for electrons is the insulator's conduction edge less the channel's. By our own rule, the glass's valence edge passes over one filled level for every 20 anions, which in oxides usually puts it 0.2 to 0.7 eV under the highest, and with nitrogen can put it further. Its conduction edge passes over up to as many empty levels that are spread over fewer than ten atoms.", "run_times": ["r²SCAN and HSE06 on the channel's crystal (8 atoms): 8 s on 16 vCPUs (Intel Xeon).", "melt, quench and vibrations of the glass with PET-MAD, 6 runs (115 atoms): 2,309 to 3,335 s each on 4 vCPUs (AMD EPYC).", "r²SCAN relaxation of the glass in the DFT code, 6 runs (115 atoms): 183 to 632 s each on 16 vCPUs (AMD EPYC, Intel Xeon).", "levels of the glass in the DFT code, once with HSE06 and twice with dielectric-dependent PBE0, 6 runs (115 atoms): 439 to 1,338 s each on 16 vCPUs (AMD EPYC, Intel Xeon).", "melt and quench of the insulator on the channel with PET-MAD, 10 runs (289 atoms): 1,549 to 2,110 s each on 16 vCPUs (AMD EPYC).", "r²SCAN relaxation of the stack in the DFT code, 10 runs (385 atoms): 324 to 652 s each on 16 vCPUs (Intel Xeon)."]}